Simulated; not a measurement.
{"film": "hydrogenated amorphous silicon carbonitride (SiCN:H) with 21% H", "guest": "Mg", "charge": "0", "method": "Plane-wave PAW DFT in our DFT code, at Γ, in fixed periodic cells with one added atom of the guest. Many starts were proposed by a learned potential, and r²SCAN found every structure here, with a cutoff of 330 eV, coarse grids and a held total spin. Energies are single points at those structures, with a free spin and the program's search for lower electronic states, in r²SCAN, r²SCAN+rVV10 and PBEsol at 570 eV, and in HSE06 and DD-PBE0 at 510 eV. (The cutoffs are smooth, and the program's warnings quote their upper ends, 10% higher.) Another method may prefer another site, spin or path than r²SCAN's. DD-PBE0 is PBE0 with 1/ε∞ of exact exchange, here 0.23. A full shell with a wide gap was tested for a magnetic state only in r²SCAN. There is no spin–orbit coupling, and no thermal or zero-point term. A cell's highest filled and lowest empty Kohn–Sham levels are given where they lie at the guest, shifted for its images, which can put them outside the gap.", "cells": "The film is modelled by 5 periodic cells, with no surface, which were chosen from 12 for a low energy and a wide gap. Each was built from chosen groups, with no dangling bond, by Wooten, Winer and Weaire's bond switching on our own rough springs, at a chosen 2.35 g/cm³, so its chemistry is assumed, and a deposited film has more defects. The learned potential PET-MAD-S 1.6 then relaxed each, with or without a brief anneal, and kept whichever of 60 or more local disturbances lowered it, and r²SCAN+rVV10 relaxed it to zero stress. This record uses 2 of them. Once relaxed, the first has one twofold N.", "check_against_measurements": "This film and charge haven't been checked. In the method's main check, which it missed, singly charged ions' barriers in SiO₂ and As₂Se₃ were about a quarter too low. Six looser comparisons were from 56% too low to 31% too high, and four disputed or doubtful measurements were missed by factors of 2 to 9.", "known_errors": "Cells' barriers scatter by a median 21% of their mean. A missed chain leaves a barrier too high, and a missed site too low. Searched twice as hard from another seed, 11 barriers under 2.8 eV moved by a mean of 7% (37% at worst). Higher ones are usually too high: 11 moved by a mean of 12% (39% at worst), mostly downwards. The RPA, at r²SCAN's structures, differed from 113 full shells' barriers by a mean of 4%, and VASP's r²SCAN from 14 barriers by 1%. In cells four times as large, 9 barriers at charge +1 moved by a mean of 1.4%, and 3 other saddles weren't found again. Real films have rarer and deeper traps, and other defects, than a few small cells do.", "film_alone": {"atoms_in_a_cell": {"Si": 46, "N": 32, "C": 26, "H": 28}, "density_g_per_cm3": 2.51, "r²SCAN_permittivity_at_Γ_as_a_median_of_three_cells": {"static": 7.48, "optical": 4.29}, "gap_at_Γ_eV": {"r²SCAN": 3.16, "r²SCAN+rVV10": 3.14, "PBEsol": 2.68, "HSE06": 3.91, "DD-PBE0": 4.5}, "flaws_summed_over_these_cells": {"N with 2 bonds": 1, "C with 5 bonds": 1, "Si with 5 bonds": 1, "N with 4 bonds": 1}}, "definitions": "A cell's barrier is the highest top on the lowest chain of hops found that takes the guest from its lowest site to a site at least 10 Å away, and counts from the lowest site. The search, in r²SCAN, pulled the guest from the low sites in many directions, ran elastic bands between some of them, converged the saddles that mattered, and relaxed to both sides of each. The other methods were run only at the first site and r²SCAN's one or two highest tops, so they can miss their own highest. It's that atom's own barrier, with no field and no other defect. The charge is the whole cell's, and the barrier has no correction for its images. The film's strain energy is that of its atoms as they stand, with the guest taken away, over the untouched film. Its lasting change compares the last site with the first, each emptied and relaxed. Two of the film's atoms count as bonded up to 0.33 Å over their covalent radii's sum, unless both are Si, Ge, B or P and they share two or more N, O or C neighbours. A bond is listed as broken or made only if their distance also changes by over 0.5 Å, and a metal's contacts with metals, Si or Ge aren't listed.", "this_charge's_mean_energy_over_the_stablest_at_mid-gap_eV": {"r²SCAN": 0.0, "HSE06": 0.0}, "mean_barrier_eV": {"r²SCAN": 2.72, "r²SCAN+rVV10": 2.74, "PBEsol": 2.67, "HSE06": 2.79, "DD-PBE0": 2.78}, "methods_spread_percent_of_r²SCAN's": 4, "methods_agree_on_the_cells'_order": true, "rates": {"about": "log₁₀ of the rate a second of such a move, from each method's mean barrier, with an assumed prefactor of 10¹³ a second, no field, and the film and the charge unchanged. An error of 0.2 eV is 1.5 powers of ten at 400 °C.", "100 °C": {"r²SCAN": -23.7, "r²SCAN+rVV10": -24.0, "PBEsol": -23.1, "HSE06": -24.7, "DD-PBE0": -24.5, "r²SCAN's_slowest_and_fastest_cells": [-29.0, -18.5]}, "400 °C": {"r²SCAN": -7.4, "r²SCAN+rVV10": -7.5, "PBEsol": -7.0, "HSE06": -7.9, "DD-PBE0": -7.8, "r²SCAN's_slowest_and_fastest_cells": [-10.3, -4.4]}}, "by_cell": {"cell 1": {"search": "22 paths that a learned potential proposed, 1145 pulls (385 of them drawing together atoms of the film that had lost a bond) and 17 bands met 366 sites and 156 converged saddles, in 47,766 force calls, of which the last 7,296 gained little or nothing. It had gone on from a lower site that was found after it first ended.", "barrier_eV": {"r²SCAN": 3.11, "r²SCAN+rVV10": 3.13, "PBEsol": 3.05, "HSE06": 3.24, "DD-PBE0": 3.22}, "r²SCAN": {"lowest_site": {"film's_bonds_changed": {"broken": {"Si–N": 6, "Si–C": 2, "N–H": 2}, "made": {"Si–N": 5, "Si–Si": 1, "Si–C": 1, "N–H": 2}}, "neighbours_Å": "N 2.03, N 2.06, N 2.35, N 2.63", "cell's_moment_μB": 0, "film's_strain_energy_eV": 0.57, "atoms_within_3.6_Å_of_the_guest_xyz": "N -1.06 0.30 1.71; N 0.21 2.02 -0.32; N 2.25 -0.52 -0.48; H 2.38 0.11 0.31; N -1.52 0.87 -1.97; Si -1.38 2.31 -0.86; Si 2.03 0.38 -1.96; Si 0.17 1.04 2.72; Si -0.05 0.79 -2.92; N 1.85 0.22 2.61; Si 1.22 2.87 0.74; Si -2.69 0.92 1.53; H -2.53 -1.33 -1.90; H -1.84 -2.72 -1.08; H 1.58 -2.51 -1.86"}, "highest_top": {"distance_from_the_lowest_site_Å": 6.7, "film's_bonds_changed_since_then": "none", "neighbours_Å": "H 1.95, H 2.01, N 2.20, H 2.26, N 2.45, N 2.58, Si 2.77", "cell's_moment_μB": 0, "film's_strain_energy_eV": 1.96, "atoms_within_3.6_Å_of_the_guest_xyz": "H 1.75 -0.27 -0.80; H -1.11 1.58 -0.55; N 0.86 -1.74 1.04; H -0.78 -1.11 1.81; C -2.00 0.92 -0.69; Si 1.46 -1.75 -0.62; N 0.15 -1.86 -1.59; N 2.06 0.71 1.37; Si -2.65 -0.51 0.62; C -1.66 -0.59 2.22; H 2.82 0.70 0.70; Si 1.85 -0.84 2.22; H 1.72 1.18 -2.19; H -2.74 1.71 -0.48; Si -1.39 -2.14 -2.17; C -2.65 -1.93 -0.69; Si -0.61 0.50 3.44"}, "hops": [{"top_eV": 3.06, "neighbours_at_the_top_Å": "H 1.93, N 2.17, H 2.24", "next_site_eV": 2.81, "neighbours_there_Å": "H 1.91, H 1.93, N 2.17, N 2.39", "guest_moves_Å": 5.2, "film's_largest_move_Å": 0.5}, {"top_eV": 3.0, "neighbours_at_the_top_Å": "H 1.83, H 1.99, N 2.10", "next_site_eV": 2.8, "neighbours_there_Å": "H 1.99, H 1.99, N 2.16, H 2.20, N 2.31", "guest_moves_Å": 2.0, "film's_largest_move_Å": 0.6}, {"top_eV": 3.11, "neighbours_at_the_top_Å": "H 1.95, H 2.01, N 2.20, H 2.26, N 2.45, N 2.58, Si 2.77", "next_site_eV": 0.64, "neighbours_there_Å": "N 2.00, N 2.18, N 2.26, H 2.27, C 2.52", "guest_moves_Å": 3.9, "film's_largest_move_Å": 0.8, "lesser_sites_passed": 1}, {"top_eV": 2.64, "neighbours_at_the_top_Å": "N 1.94, N 2.03, C 2.18, Si 2.49, N 2.53, N 2.59, Si 2.65", "next_site_eV": 2.1, "neighbours_there_Å": "N 1.94, N 2.10, N 2.11, N 2.19, C 2.48, Si 2.49, Si 2.65", "guest_moves_Å": 3.3, "film's_largest_move_Å": 1.9, "lesser_sites_passed": 2}], "film's_bonds_changed_at_the_end": {"broken": {"Si–N": 1}, "made": {"Si–N": 1}}, "lasting_change_in_the_film_eV": 1.15}}, "cell 2": {"search": "165 pulls and 1 bands met 93 sites and 21 converged saddles, in 6,750 force calls, of which the last 4,075 gained little or nothing.", "barrier_eV": {"r²SCAN": 2.33, "r²SCAN+rVV10": 2.36, "PBEsol": 2.29, "HSE06": 2.34, "DD-PBE0": 2.35}, "r²SCAN": {"lowest_site": {"film's_bonds_changed": {"broken": {"Si–N": 1, "Si–C": 2, "C–H": 1}, "made": {"Si–H": 1, "Si–C": 1}}, "neighbours_Å": "N 2.15, N 2.21, C 2.23, C 2.70", "guest's_Bader_charge_e": 1.69, "cell's_moment_μB": 0, "film's_strain_energy_eV": 2.13, "atoms_within_3.6_Å_of_the_guest_xyz": "N 2.10 0.31 0.36; N -1.03 0.18 1.95; C 0.14 -1.34 -1.79; Si 0.56 -2.55 -0.46; C -1.01 -2.42 0.64; Si 2.12 1.72 -0.66; Si -0.81 -1.56 2.23; H 0.46 1.61 -2.52; N 1.99 -2.26 0.54; C 1.50 1.29 -2.36; N 1.17 2.85 0.37; Si -2.68 0.56 1.68; Si 2.36 0.84 2.03; Si 1.59 -0.61 -2.77; Si 3.19 -1.18 -0.12; N -3.43 -0.50 0.48; Si -2.80 -2.09 0.12; Si -1.49 -1.93 -2.53; N 0.73 -1.63 3.04; C 0.98 1.49 3.08"}, "highest_top": {"distance_from_the_lowest_site_Å": 4.5, "film's_bonds_changed_since_then": "none", "neighbours_Å": "H 1.84, N 2.10, C 2.14, C 2.19, N 2.33, Si 2.38, Si 2.46, Si 2.53", "guest's_Bader_charge_e": 1.7, "cell's_moment_μB": 0, "lowest_empty_level": {"over_the_film's_valence_edge_eV": 2.88, "share_on_the_guest": 0.03}, "film's_strain_energy_eV": 3.73, "atoms_within_3.6_Å_of_the_guest_xyz": "H -0.57 -1.46 -0.97; N -1.55 -1.31 0.55; C 0.01 0.47 2.08; C 1.86 0.84 -0.77; C 0.16 -1.43 -1.78; N -0.56 1.31 -1.85; Si 0.78 0.26 -2.23; Si -1.81 0.06 1.67; Si 1.46 1.44 1.47; H -1.46 0.86 -2.00; H 2.64 0.10 -0.59; H -2.35 1.18 0.85; Si -0.45 -2.64 1.49; H 2.32 1.80 -1.03; N 1.08 -2.86 0.60; Si 0.95 -3.01 -1.15; Si -2.98 -1.56 -0.57; H 2.88 -0.37 1.89"}, "hops": [{"top_eV": 1.85, "neighbours_at_the_top_Å": "N 2.12, H 2.25, C 2.33, Si 2.73", "next_site_eV": 0.46, "neighbours_there_Å": "N 2.06, N 2.10, H 2.31, C 2.39", "guest_moves_Å": 4.7, "film's_largest_move_Å": 1.0, "lesser_sites_passed": 1}, {"top_eV": 1.73, "neighbours_at_the_top_Å": "H 1.91, N 1.92, N 2.25", "next_site_eV": 0.45, "neighbours_there_Å": "N 1.98, H 2.10, C 2.15, N 2.28", "guest_moves_Å": 2.9, "film's_largest_move_Å": 0.6}, {"top_eV": 1.86, "neighbours_at_the_top_Å": "H 1.78, N 2.02, H 2.21", "next_site_eV": 0.92, "neighbours_there_Å": "H 1.89, N 2.10, N 2.16, H 2.31, C 2.53, Si 2.76", "guest_moves_Å": 3.4, "film's_largest_move_Å": 1.0, "lesser_sites_passed": 1}, {"top_eV": 2.33, "neighbours_at_the_top_Å": "H 1.84, N 2.10, C 2.14, C 2.19, N 2.33, Si 2.38, Si 2.46, Si 2.53", "next_site_eV": 0.57, "neighbours_there_Å": "N 1.97, H 2.07, N 2.07, C 2.47", "guest_moves_Å": 7.5, "film's_largest_move_Å": 1.0, "lesser_sites_passed": 4}, {"top_eV": 1.69, "neighbours_at_the_top_Å": "H 1.86, H 1.88, N 2.22, C 2.35, Si 2.44, N 2.61", "next_site_eV": 0.46, "neighbours_there_Å": "N 2.06, N 2.10, H 2.31, C 2.39", "guest_moves_Å": 4.5, "film's_largest_move_Å": 1.2, "lesser_sites_passed": 2}, {"top_eV": 1.85, "neighbours_at_the_top_Å": "N 2.12, H 2.25, C 2.33, Si 2.73", "next_site_eV": 0.0, "neighbours_there_Å": "N 2.15, N 2.21, C 2.23, C 2.70", "guest_moves_Å": 4.7, "film's_largest_move_Å": 1.0, "lesser_sites_passed": 1}], "film's_bonds_changed_at_the_end": "none", "lasting_change_in_the_film_eV": 0.0}}}, "doubts": ["Some of these results are doubtful; see the notes after them."], "notes_on_the_results": {"doubts": ["At the lowest site in cell 1, the guest binds to or undoes a flaw of the cell's own (C with 5 bonds, N with 2 bonds), which may hold some of the charge, and may be rarer in a real film.", "In cell 1 the guest leaves the film damaged, so a lower way probably exists, which may be a collective one.", "At the lowest site in cell 2, the guest binds to or undoes a flaw of the cell's own (N with 4 bonds), which may hold some of the charge, and may be rarer in a real film.", "In cell 2 a clearly lower chain goes 9.5 Å, so the barrier depends much on the distance that is asked."]}, "run_times": ["further relaxations at one charge, in r²SCAN at the searches' cutoff, in our DFT code, 2 runs (133 atoms): 685 to 1,426 s each on 8 vCPUs (AMD EPYC).", "a stretch of the search for hops, in r²SCAN at the searches' cutoff, in our DFT code, 8 runs (133 atoms): 2,665 to 7,610 s each on 16 vCPUs (AMD EPYC, AMD EPYC 9755, Intel Xeon).", "searches for saddles and their ends with a learned potential, and not DFT, 4 runs (133 atoms): 548 to 829 s each on one shared H100.", "saddles from proposed paths, in r²SCAN at the searches' cutoff, in our DFT code (133 atoms): 6,292 s on 8 vCPUs (AMD EPYC).", "relaxations of the film with the guest taken out, in r²SCAN at the searches' cutoff, in our DFT code, 3 runs (132 atoms): 197 to 440 s each on 4 vCPUs (AMD EPYC 9755, Intel Xeon).", "single points in r²SCAN, with the search for lower states, in our DFT code, 9 runs (132 to 133 atoms): 107 to 730 s each on 8 vCPUs (AMD EPYC, AMD EPYC 9755, Intel Xeon).", "a stretch of the search for hops, in r²SCAN at the searches' cutoff, in our DFT code, 2 runs (133 atoms): 294 to 1,213 s each on one H100.", "saddles from proposed paths, in r²SCAN at the searches' cutoff, in our DFT code (133 atoms): 339 s on one H100.", "bands that could complete a lower chain, in r²SCAN at the searches' cutoff, in our DFT code (133 atoms): 43 s on one H100.", "single points in r²SCAN, then r²SCAN+rVV10, then PBEsol, with the search for lower states, in our DFT code, 5 runs (133 atoms): 52 to 94 s each on 8 vCPUs (AMD EPYC, AMD EPYC 9755).", "single points in HSE06, then DD-PBE0, with the search for lower states, in our DFT code, 3 runs (133 atoms): 14 to 32 s each on one H100.", "single points in HSE06, then DD-PBE0, with the search for lower states, in our DFT code, 2 runs (133 atoms): 110 to 225 s each on 16 vCPUs (AMD EPYC, Intel Xeon)."]}